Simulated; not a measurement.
{"property": "hyperfine couplings of a paramagnetic defect, as ESR and ENDOR would see them", "host": "hafnon, HfSiO₄", "formula": "HfSiO4", "defect": "La on a site of Hf next to Ti on a site of Hf", "symbol": "La_Hf–Ti_Hf", "charge": 1, "spin_S": "1", "method": "Every coupling is calculated by DFT, and not measured, in the plane-wave PAW program VASP 6.6.1 (a patched build), with the tensors as in Szász, Hornos, Marsman and Gali (Phys. Rev. B 88, 075202). Each is under its method's name: the screened hybrid HSE06; DD-PBE0, an unscreened hybrid with a share of 1/ε∞ = 0.269 of exact exchange (with ε∞ from r²SCAN in our DFT code); the meta-GGA r²SCAN; or the GGA PBEsol. With less exact exchange a trapped carrier tends to spread further. The cell has 180 sites, on r²SCAN's lattice from our DFT code, with the Γ point alone, a cutoff of 400 eV and the PAW files Hf_sv, La_GW, O, Si_GW and Ti_sv. The starting structure and the spin came from an earlier search over sites, shapes and spins, in r²SCAN and HSE06 in our DFT code. HSE06 relaxed it at that spin, aiming at forces under 0.05 eV/Å. Each method was then made self-consistent at that one structure and spin, from HSE06's orbitals. The contact term includes VASP's perturbative term for the core's polarisation at O and Ti, which VASP finds with a GGA's potential in every method. It leaves out the frozen core's polarisation at Hf, La and Si. No quadrupole coupling is given for La and Hf, as the field gradient there depends too much on the PAW file or on spin–orbit coupling. No zero-field splitting is given, since this method can't give one for spins on heavier atoms or on separate anions. The calculation is scalar-relativistic, with no spin–orbit coupling, and so has no g shift and no orbital term. It has no vibrations either. Nuclear spins, moments and abundances are from EasySpin's table, after Stone (IAEA INDC(NDS)-0658 and 0650).", "lab_check": "For nuclei other than transition-metal guests' own, the method passed its check against 73 measured couplings of 45 centres: HSE06's median error in a coupling's size was 7%, with 65 within 30%. DD-PBE0's was 7%, r²SCAN's 10% and PBEsol's 19%. HSE06's median error in 16 measured quadrupole couplings' sizes was 8%, and 58 of 71 centres had the point group of their source's model. Signs weren't checked, and many of the measured values were read from abstracts or from others' tables. Another 8 measured centres have no finished calculation.", "known_error": "In tests in HSE06 on a few centres, the largest coupling of the atom with the most spin changed by up to 7% in a cell twice as large (5 centres, in SiC, AlN, Si₃N₄ and HfO₂), by up to 3% with a higher cutoff and finer grids (9 centres), and by under 1% when relaxed further (10). In the first two of those tests, weaker couplings changed by up to 11% and 6%. All of those were at the Γ point. For five more centres in smaller cells of InGaZnO₄, In₂O₃ and ZnO, three of them at a mean-value point, the higher cutoff and finer grids changed none by over 4%. In narrower gaps the spin reaches further, and the errors are larger: for Se⁺ in Si, in PBEsol, 512 sites on a mesh changed the nearest Si's coupling by about 20%, and a weaker one by over a factor of two. Each PAW file was tested on a few small radicals or free ions, against all-electron X2C in PySCF in the same functional, with the coupling's operator by our own code. Each isotope below has VASP's error in a for the worst test with s-like spin, and for the worst with pure p or d spin, whose a comes from polarisation alone, where there was such a test. Those errors are percentages of the all-electron HSE06 value, and a positive one lies on the side away from zero. With p or d spin, much of r²SCAN's and PBEsol's difference from HSE06 in a is this error in the core's treatment, so b and the atoms' spins compare the functionals more fairly. The field gradients weren't tested in that way. Quadrupole couplings of B, Zn, Ga, Ge and In may be somewhat off. Searching 61 defects again, with three times the random moves, found a lower state at 7 of their 183 stable charges (4%).", "definitions": "Couplings are for H = S·A·I, with the state's whole spin S, and include the sign of the isotope's magnetic moment. The isotropic part a is the contact term. The axial part b is half of the dipolar principal value of largest size, so an axial tensor has a + 2b along its axis and a − b across it. At g = 2, 28.0 MHz splits a line by 1 mT. Vzz is the electric field gradient's principal value of largest size, and η is |Vxx − Vyy|/|Vzz|. In the methods other than HSE06, b and Vzz are from the principal values whose axes lie nearest to HSE06's. An atom's spin is the net spin, in electrons, of all the space that is nearer to it than to any other atom, so a vacancy's is shared among its neighbours. The parts by angular momentum are those within its PAW sphere, which misses much of a diffuse orbital and can take in some of a neighbour's. Places are in Å from the defect's middle. They and the axes are in the Cartesian frame of the primitive cell below. A small v is a vacancy.", "structure_in_HSE06": {"in_words": "One Ti lies on an 8-fold site of Hf, with 7 O at 1.91 to 2.10 Å. One La lies on an 8-fold site of Hf, with 8 O at 2.31 to 2.46 Å. Those two atoms are 3.55 Å apart.", "atoms_as_element_x_y_z_spin": ["Ti -1.56 -0.02 0.86 -0.01", "La 1.56 0.02 -0.86 0.01", "O 0.31 0.00 1.27 0.00", "O -0.89 0.01 -1.07 0.09", "O -3.60 -0.01 0.98 0.01", "O -1.63 -2.03 0.29 0.00", "O -1.66 -1.22 2.56 0.00", "O -1.64 1.99 0.29 0.00", "O -1.68 1.17 2.57 0.00", "O 1.67 -2.25 -0.47 0.00", "O 3.86 0.00 -1.23 0.00", "O 1.63 1.25 -2.96 0.00", "O 1.70 2.44 -0.54 0.08", "O 2.88 0.02 1.20 0.00", "O 1.62 -1.30 -2.92 0.00", "Si -1.63 -0.03 3.67 0.00", "O -3.19 -0.29 -1.68 0.60", "O 1.42 4.80 -0.07 0.54", "O -4.91 -1.19 -2.78 0.30", "O 0.49 6.52 1.06 0.36"]}, "spin_on_all_atoms_by_element": {"HSE06": {"Hf": -0.04, "La": 0.01, "O": 2.06, "Si": -0.02, "Ti": -0.01}, "DD-PBE0": {"Hf": -0.04, "La": 0.01, "O": 2.06, "Si": -0.02, "Ti": -0.01}, "r²SCAN": {"Hf": -0.04, "La": 0.01, "O": 2.06, "Si": -0.03, "Ti": -0.01}, "PBEsol": {"Hf": -0.03, "La": 0.01, "O": 2.03, "Si": -0.01, "Ti": 0.0}}, "isotopes": {"¹³⁹La": {"I": "7/2", "γ/2π_MHz/T": 6.061, "Q_barn": 0.2, "natural_abundance_percent": 99.91, "tests_on_radicals": {"with pure d spin": "none", "with s-like spin": {"all_electron_a_in_HSE06_MHz": 2920, "VASP's_error_percent": {"HSE06": -8, "r²SCAN": -11, "PBEsol": -17}}, "VASP's_error_in_b_in_HSE06_percent": -2}}, "⁴⁷Ti": {"I": "5/2", "γ/2π_MHz/T": -2.404, "Q_barn": 0.302, "natural_abundance_percent": 7.44, "tests_on_radicals": {"with pure d spin": {"all_electron_a_in_HSE06_MHz": 54.8, "VASP's_error_percent": {"HSE06": 21, "r²SCAN": -7}}, "with s-like spin": {"all_electron_a_in_HSE06_MHz": -40.1, "VASP's_error_percent": {"HSE06": -18, "r²SCAN": 28, "PBEsol": -20}}, "VASP's_error_in_b_in_HSE06_percent": 6}}, "¹⁷O": {"I": "5/2", "γ/2π_MHz/T": -5.774, "Q_barn": -0.0256, "natural_abundance_percent": 0.038, "tests_on_radicals": {"with s-like spin": {"all_electron_a_in_HSE06_MHz": -275, "VASP's_error_percent": {"HSE06": 3, "r²SCAN": 15, "PBEsol": 6}}, "with pure p spin": {"all_electron_a_in_HSE06_MHz": -58.8, "VASP's_error_percent": {"HSE06": 5, "r²SCAN": 69, "PBEsol": 19}}, "VASP's_error_in_b_in_HSE06_percent": 2}}, "²⁹Si": {"I": "1/2", "γ/2π_MHz/T": -8.465, "natural_abundance_percent": 4.6832, "tests_on_radicals": {"with s-like spin": {"all_electron_a_in_HSE06_MHz": -416, "VASP's_error_percent": {"HSE06": 1, "r²SCAN": -5, "PBEsol": 2}}, "with pure p spin": {"all_electron_a_in_HSE06_MHz": -145, "VASP's_error_percent": {"HSE06": 3, "r²SCAN": -15, "PBEsol": 8}}, "VASP's_error_in_b_in_HSE06_percent": -1}}, "¹⁷⁷Hf": {"I": "7/2", "γ/2π_MHz/T": 1.728, "Q_barn": 3.37, "natural_abundance_percent": 18.6, "tests_on_radicals": {"with pure d spin": "none", "with s-like spin": {"all_electron_a_in_HSE06_MHz": 511, "VASP's_error_percent": {"HSE06": 10, "r²SCAN": 10, "PBEsol": 12}}, "VASP's_error_in_b_in_HSE06_percent": -7}}}, "about_the_shells": "No symmetry was imposed on the runs. The approximate point group has those of the crystal's operations that keep the nearby atoms within 0.07 Å (0.2 Å in a flexible network, if its bonds match), and the main spins and their couplings within 15%, in HSE06 or on a mesh if one was run. Spins and tensors are averaged over it, since the supercell and its k-point often have less symmetry than the defect. Where they split like nuclei by more than that, the group found is too low. A shell is the nuclei of one element that lie about as far from the defect's middle and whose principal values match within about 5% of the largest, by symmetry or by chance. Its values are their mean, and its place, neighbours and axis are those of one of them. Only the defect's own atoms, those with the most spin and the most strongly coupled are given, and none that lies nearly as close to the defect's image in the next cell. The values are for one frozen structure, whose spin can be gathered on fewer atoms than ESR finds. A real centre that hops or tunnels between like distortions shows their average, and one on another of the host's sites may differ.", "approximate_point_group": "C1", "shells": [{"nucleus": "¹³⁹La", "count": 1, "role": "the defect's own", "place_Å": "1.56 0.02 -0.86", "from_the_nearest_atom_with_the_most_spin_Å": 4.83, "neighbours": "8 O at 2.31 to 2.46 Å", "spin_on_each_atom": {"HSE06": 0.007, "DD-PBE0": 0.007, "r²SCAN": 0.011, "PBEsol": 0.014}, "spin_in_its_sphere_in_HSE06": {"s": 0.001, "p": 0.006, "f": 0.001}, "isotropic_a_MHz": {"HSE06": 11.5, "DD-PBE0": 11.6, "r²SCAN": 16.7, "PBEsol": 6.54}, "axial_b_MHz": {"HSE06": -3.59, "DD-PBE0": -3.37, "r²SCAN": -5.43, "PBEsol": -6.87}, "principal_values_in_HSE06_MHz": [16.2, 14.0, 4.32], "axis_of_b_in_HSE06": "-0.14 -0.14 0.98"}, {"nucleus": "⁴⁷Ti", "count": 1, "role": "the defect's own", "place_Å": "-1.56 -0.02 0.86", "from_the_nearest_atom_with_the_most_spin_Å": 3.03, "neighbours": "7 O at 1.91 to 2.10 Å", "spin_on_each_atom": {"HSE06": -0.005, "DD-PBE0": -0.005, "r²SCAN": -0.005, "PBEsol": -0.003}, "spin_in_its_sphere_in_HSE06": {"d": -0.004}, "isotropic_a_MHz": {"HSE06": 0.15, "DD-PBE0": 0.18, "r²SCAN": 0.15, "PBEsol": -0.02}, "core's_part_of_a_in_HSE06_MHz": -0.12, "axial_b_MHz": {"HSE06": 0.02, "DD-PBE0": 0.02, "r²SCAN": 0.02, "PBEsol": 0.04}, "principal_values_in_HSE06_MHz": [0.19, 0.14, 0.12], "quadrupole_coupling_eQVzz/h_MHz": {"HSE06": -14.3, "DD-PBE0": -14.4, "r²SCAN": -15.0, "PBEsol": -14.3}, "η_in_HSE06": 0.37}, {"nucleus": "¹⁷O", "count": 1, "role": "the one with the most spin in HSE06", "place_Å": "-3.19 -0.29 -1.68", "neighbours": "1 Si at 1.64 Å and 1 Hf at 2.07 Å", "spin_on_each_atom": {"HSE06": 0.601, "DD-PBE0": 0.612, "r²SCAN": 0.543, "PBEsol": 0.475}, "spin_in_its_sphere_in_HSE06": {"s": 0.012, "p": 0.514}, "isotropic_a_MHz": {"HSE06": -29.7, "DD-PBE0": -30.2, "r²SCAN": -42.9, "PBEsol": -17.3}, "core's_part_of_a_in_HSE06_MHz": 41.6, "axial_b_MHz": {"HSE06": -49.2, "DD-PBE0": -50.2, "r²SCAN": -44.8, "PBEsol": -38.1}, "principal_values_in_HSE06_MHz": [-128, 19.8, 19.2], "axis_of_b_in_HSE06": "0.57 0.37 0.73", "quadrupole_coupling_eQVzz/h_MHz": {"HSE06": -9.71, "DD-PBE0": -9.97, "r²SCAN": -8.32, "PBEsol": -6.73}, "η_in_HSE06": 0.75}, {"nucleus": "¹⁷O", "count": 1, "place_Å": "1.42 4.80 -0.07", "from_the_nearest_atom_with_the_most_spin_Å": 7.05, "neighbours": "1 Si at 1.65 Å and 1 Hf at 2.08 Å", "spin_on_each_atom": {"HSE06": 0.54, "DD-PBE0": 0.55, "r²SCAN": 0.48, "PBEsol": 0.416}, "spin_in_its_sphere_in_HSE06": {"s": 0.011, "p": 0.464}, "isotropic_a_MHz": {"HSE06": -28.9, "DD-PBE0": -29.5, "r²SCAN": -39.1, "PBEsol": -16.2}, "core's_part_of_a_in_HSE06_MHz": 37.4, "axial_b_MHz": {"HSE06": -44.3, "DD-PBE0": -45.2, "r²SCAN": -39.5, "PBEsol": -33.1}, "principal_values_in_HSE06_MHz": [-118, 15.7, 15.2], "axis_of_b_in_HSE06": "-0.41 0.58 0.70", "quadrupole_coupling_eQVzz/h_MHz": {"HSE06": -8.93, "DD-PBE0": -9.16, "r²SCAN": -7.5, "PBEsol": -6.02}, "η_in_HSE06": 0.81}, {"nucleus": "¹⁷O", "count": 1, "place_Å": "0.49 6.52 1.06", "from_the_nearest_atom_with_the_most_spin_Å": 8.21, "neighbours": "1 Si at 1.66 Å and 2 Hf at 2.20 to 2.29 Å", "spin_on_each_atom": {"HSE06": 0.355, "DD-PBE0": 0.354, "r²SCAN": 0.34, "PBEsol": 0.316}, "spin_in_its_sphere_in_HSE06": {"s": 0.009, "p": 0.307}, "isotropic_a_MHz": {"HSE06": -27.3, "DD-PBE0": -27.8, "r²SCAN": -32.6, "PBEsol": -16.8}, "core's_part_of_a_in_HSE06_MHz": 25.1, "axial_b_MHz": {"HSE06": -29.7, "DD-PBE0": -29.7, "r²SCAN": -28.1, "PBEsol": -25.2}, "principal_values_in_HSE06_MHz": [-86.6, 2.77, 2.04], "axis_of_b_in_HSE06": "-0.31 0.86 0.41", "quadrupole_coupling_eQVzz/h_MHz": {"HSE06": 4.31, "DD-PBE0": 4.32, "r²SCAN": 3.95, "PBEsol": 3.54}, "η_in_HSE06": 0.94}, {"nucleus": "¹⁷O", "count": 1, "place_Å": "-4.91 -1.19 -2.78", "from_the_nearest_atom_with_the_most_spin_Å": 2.23, "neighbours": "1 Si at 1.65 Å and 2 Hf at 2.15 to 2.30 Å", "spin_on_each_atom": {"HSE06": 0.299, "DD-PBE0": 0.295, "r²SCAN": 0.3, "PBEsol": 0.295}, "spin_in_its_sphere_in_HSE06": {"s": 0.008, "p": 0.26}, "isotropic_a_MHz": {"HSE06": -26.2, "DD-PBE0": -26.8, "r²SCAN": -31.2, "PBEsol": -17.6}, "core's_part_of_a_in_HSE06_MHz": 21.3, "axial_b_MHz": {"HSE06": -25.3, "DD-PBE0": -25.1, "r²SCAN": -25.1, "PBEsol": -23.7}, "principal_values_in_HSE06_MHz": [-76.9, -1.24, -0.6], "axis_of_b_in_HSE06": "0.86 0.30 0.41", "quadrupole_coupling_eQVzz/h_MHz": {"HSE06": 3.64, "DD-PBE0": 3.62, "r²SCAN": 3.46, "PBEsol": 3.26}, "η_in_HSE06": 0.64}, {"nucleus": "²⁹Si", "count": 1, "place_Å": "-1.74 -0.07 -2.43", "from_the_nearest_atom_with_the_most_spin_Å": 1.64, "neighbours": "4 O at 1.60 to 1.64 Å", "spin_on_each_atom": {"HSE06": -0.008, "DD-PBE0": -0.008, "r²SCAN": -0.009, "PBEsol": -0.005}, "spin_in_its_sphere_in_HSE06": {"s": -0.003, "p": -0.007, "d": 0.001}, "isotropic_a_MHz": {"HSE06": 13.4, "DD-PBE0": 13.6, "r²SCAN": 13.0, "PBEsol": 10.4}, "axial_b_MHz": {"HSE06": -0.57, "DD-PBE0": -0.57, "r²SCAN": -0.45, "PBEsol": -0.46}, "principal_values_in_HSE06_MHz": [14.1, 13.8, 12.3], "axis_of_b_in_HSE06": "0.91 0.12 -0.40"}, {"nucleus": "¹⁷⁷Hf", "count": 1, "place_Å": "1.69 6.70 -0.88", "from_the_nearest_atom_with_the_most_spin_Å": 8.56, "neighbours": "8 O at 2.04 to 2.29 Å", "spin_on_each_atom": {"HSE06": -0.013, "DD-PBE0": -0.013, "r²SCAN": -0.011, "PBEsol": -0.008}, "spin_in_its_sphere_in_HSE06": {"s": -0.001, "p": -0.001, "d": -0.013}, "isotropic_a_MHz": {"HSE06": -9.01, "DD-PBE0": -9.22, "r²SCAN": -8.02, "PBEsol": -6.25}, "axial_b_MHz": {"HSE06": -0.3, "DD-PBE0": -0.31, "r²SCAN": -0.27, "PBEsol": -0.21}, "principal_values_in_HSE06_MHz": [-9.61, -8.95, -8.46]}], "agreement_between_methods": {"about": "Each is against HSE06. The overlap is 1 − Σ|s − s′|/Σ(|s| + |s′|) over all atoms, and is 1 where their spins are the same. The counts and the mean are over the shells above that have a principal value of 5 MHz or more in HSE06, and the mean is of the changes' sizes, in the principal value whose axis lies nearest to that of HSE06's largest. DD-PBE0 has nearly HSE06's share of exact exchange in this host, so their agreement is little test.", "DD-PBE0": {"overlap_of_the_atoms'_spins": 0.99, "shells_with_the_same_sign_of_a": "7 of 7", "same_strongest_shell": true, "mean_change_in_the_largest_principal_value_percent": 1}, "r²SCAN": {"overlap_of_the_atoms'_spins": 0.94, "shells_with_the_same_sign_of_a": "7 of 7", "same_strongest_shell": true, "mean_change_in_the_largest_principal_value_percent": 11}, "PBEsol": {"overlap_of_the_atoms'_spins": 0.86, "shells_with_the_same_sign_of_a": "7 of 7", "same_strongest_shell": true, "mean_change_in_the_largest_principal_value_percent": 21}}, "host_crystal": {"space_group": "I4_1/amd", "primitive_cell_Å": ["3.2906 3.2906 2.9854", "-3.2906 -3.2906 2.9854", "3.2906 -3.2906 -2.9854"], "supercell_matrix": [[3, 1, 1], [-1, 0, 2], [-2, -3, -2]], "nearest_image_Å": 13.7}, "run_times": ["a rough start in PBEsol or PBEsol+U, an HSE06 relaxation, and the couplings in HSE06 and then in the three other methods, in VASP (180 atoms): 25,743 s on 16 vCPUs (AMD EPYC)."]}